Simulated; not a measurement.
{"material": "amorphous SiO₂/largely crystalline HfO₂ with an oxide layer of 75% Ta and 25% Ba", "family": "dipole layers between amorphous silica and largely crystalline hafnia", "design": {"dopant": "Ta", "codopant": "Ba", "share": 25}, "added_cations_1e14_per_cm2": {"Ba": 1.81, "Ta": 5.44}, "method": "Learned potentials made this structure. NEP89 quenched the two films, and PET-MAD relaxed them, and then, with every mass set to 25 u, melted the middle of the stack at 5000 K, held it at 3200 K for 4.5 ps, cooled it to 1400 K in 9 ps and then to 100 K, and relaxed it. r²SCAN at 500 eV (PAW, Γ point, dipole correction) then relaxed it for up to 12 steps, towards 0.12 eV/Å. Atoms tagged 0 stayed where the potentials put them, and those tagged 2 moved as one body. The undoped stacks' and crystalline oxides' values were calculated beforehand in the DFT code, with the same PAW files. A threshold shift is the vacuum step of a blank, which is the same stack with a layer of HfO₂, less this stack's.", "check_against_measurements": "This method missed its check: for six elements, differences between mean shifts were 0.32 V off, where 0.25 was allowed and predicting no change gives 0.44. That supports a large change's direction, and not its size. The other quantities are unchecked. No measured shift was compared for Ba.", "limits": "There is no silicon channel, gate metal or fixed charge, and the layer was put at the interface by hand. The potentials have no explicit long-range electrostatics. PET-MAD's energies favour large dipoles more than r²SCAN's do, so it probably exaggerates differences between layers. The slab's free faces can set its gap. The melt's height is fixed by an assumed volume for each oxide, which the added thickness mostly repeats.", "note": "This is one small glass. Its step scatters from glass to glass by 0.6 to 1.2 V, depending on the layer, so only the mean of many is a prediction. A state's shares are as the DFT code divides it among the atoms, and another division would give other shares.", "zero_of_the_shifts": "The blank only adds HfO₂ to HfO₂, which should shift nothing, yet its vacuum step lies 0.26 ± 0.05 V from that of the stack with no layer, for an unknown cause. So the zero of these shifts is unsure by about that much, and those from the blank were mostly more negative than the measured ones.", "threshold_shift_of_all_cells_V": {"mean": -0.51, "standard_error": 0.082, "cells": 127, "mean_from_the_stack_with_no_layer": -0.246}, "r2SCAN": {"vacuum_step_hafnia_less_silica_eV": -1.391, "slab_gap_eV": 4.03, "highest_filled_state_shares": {"O": 0.95, "Si": 0.03, "Hf": 0.0, "Ta": 0.01, "Ba": 0.01}, "lowest_empty_state_shares": {"O": 0.39, "Si": 0.0, "Hf": 0.61, "Ta": 0.01, "Ba": 0.0}, "threshold_shift_V": -0.4, "largest_force_left_eV_per_angstrom": 0.105, "dopants": {"Ba": {"effective_coordination_number": 5.77, "oxygen_bond_angstrom": 2.808, "share_of_its_oxygens_on_Si": 0.08, "share_of_its_oxygens_on_Hf": 0.5}, "Ta": {"effective_coordination_number": 4.98, "oxygen_bond_angstrom": 1.934, "share_of_its_oxygens_on_Si": 0.17, "share_of_its_oxygens_on_Hf": 0.43}}, "Si_O_Si_bridges": 46, "oxygens_on_one_Si": 4, "O_O_bonds": 0}, "structure_from_the_learned_potentials": {"cell_angstrom": [10.5, 10.5, 30.0], "elements": "O O Si O Si O Si O O O O Si O Si O O Si O O O O O O Si O O O O Si O O O Si Si Si O O Si O O Si O Si O O Si Si O O Si O Si Si O Si Si O O O O O O O O O O O Si O O Si Si Hf O O Hf O Hf Hf O O O O O O Hf O Hf O O O O O Hf Hf O Hf Hf O O Hf Hf O O Hf Hf Hf O O Hf O Hf O O O O O O Hf Hf O O O Hf O Hf O O O O O O O O O O O O Hf O O O Hf Hf O O Ta O O O Ta O Ba O O Ta O Ba O O O Ta Ta Ta O O O O O", "tags": "1110001100010010101011111100111101111010010011000101000010111001101101012222221122122222112122221221112112112121112222121212112111211111211211211111111111111111111111111", "positions_angstrom": [[7.138, 2.753, 10.754], [3.308, 5.515, 10.181], [0.572, 6.25, 11.091], [10.055, 2.446, 9.261], [4.059, 4.326, 6.311], [10.076, 6.903, 8.103], [3.29, 5.513, 11.798], [7.966, 1.114, 12.706], [9.13, 8.247, 6.224], [6.52, 6.773, 8.066], [8.006, 0.011, 6.156], [4.55, 9.341, 10.773], [5.602, 4.932, 6.245], [1.937, 6.441, 6.003], [1.115, 7.383, 10.07], [5.473, 0.71, 6.894], [6.105, 6.002, 12.302], [7.048, 4.171, 8.298], [7.152, 7.236, 12.292], [9.766, 10.467, 8.009], [9.1, 0.404, 10.464], [5.625, 8.257, 10.228], [3.243, 9.25, 9.748], [3.196, 0.412, 9.599], [4.845, 3.409, 9.67], [9.771, 6.791, 11.897], [3.003, 5.303, 5.465], [2.064, 6.485, 7.628], [9.152, 0.218, 12.051], [9.477, 9.397, 15.078], [2.076, 3.319, 9.515], [3.516, 3.988, 12.242], [3.913, 1.186, 6.738], [8.485, 7.755, 11.57], [6.399, 3.887, 9.852], [4.363, 9.202, 12.387], [1.774, 6.028, 12.218], [9.46, 9.825, 6.519], [6.36, 5.195, 10.878], [7.665, 1.368, 8.351], [1.809, 9.397, 6.26], [8.169, 7.797, 9.976], [6.841, 5.403, 7.242], [6.835, 9.361, 8.27], [8.86, 9.151, 12.27], [0.581, 3.355, 10.13], [6.793, 7.977, 9.125], [0.389, 10.054, 5.735], [3.007, 0.001, 6.028], [3.93, 2.735, 13.202], [3.948, 2.685, 6.019], [3.443, 4.15, 9.316], [1.074, 7.456, 8.464], [0.328, 6.162, 5.698], [9.141, 1.09, 9.025], [9.542, 6.713, 6.576], [3.62, 3.256, 14.687], [3.537, 4.511, 7.792], [4.67, 0.473, 10.394], [5.478, 2.321, 12.843], [0.142, 4.908, 10.291], [3.166, 1.264, 8.183], [1.465, 8.93, 7.823], [0.705, 2.809, 11.655], [4.506, 6.441, 12.314], [2.218, 7.992, 5.498], [0.183, 0.551, 12.631], [7.079, 2.489, 12.398], [8.254, 5.712, 6.463], [1.912, 0.804, 10.524], [6.946, 0.243, 7.4], [1.442, 1.396, 11.96], [9.851, 8.637, 24.098], [2.847, 2.14, 22.529], [8.096, 4.544, 24.524], [8.1, 0.73, 23.009], [9.845, 2.142, 22.526], [4.598, 0.73, 23.012], [4.426, 6.837, 17.324], [8.129, 1.079, 20.755], [2.848, 7.388, 22.512], [1.099, 9.782, 24.53], [9.498, 9.18, 19.477], [8.102, 9.786, 24.53], [9.849, 4.86, 22.71], [6.35, 8.639, 24.102], [6.348, 10.115, 22.72], [1.101, 5.976, 22.992], [8.192, 3.7, 20.592], [2.849, 0.654, 18.989], [4.596, 9.785, 24.535], [2.581, 9.054, 14.991], [9.854, 7.388, 22.51], [2.85, 3.393, 24.11], [6.348, 3.396, 24.106], [8.097, 2.1, 24.481], [2.909, 2.333, 20.354], [9.847, 3.394, 24.108], [9.85, 10.114, 22.714], [4.727, 7.57, 15.473], [4.755, 10.277, 19.242], [8.268, 4.963, 18.914], [4.6, 2.098, 24.486], [2.733, 3.387, 18.549], [6.148, 7.487, 20.337], [1.099, 0.729, 23.008], [9.853, 2.433, 20.389], [9.946, 1.106, 18.803], [1.099, 7.34, 24.468], [10.021, 7.456, 20.305], [1.099, 4.538, 24.526], [1.187, 4.772, 18.794], [6.211, 1.236, 18.872], [6.506, 3.825, 18.826], [6.349, 4.861, 22.704], [8.102, 7.346, 24.463], [6.344, 2.141, 22.525], [2.851, 4.858, 22.712], [2.877, 7.21, 20.419], [8.1, 5.979, 22.99], [10.0, 6.28, 18.68], [4.6, 4.542, 24.526], [8.063, 6.522, 20.552], [2.849, 8.637, 24.1], [1.118, 6.093, 20.783], [8.058, 0.064, 18.794], [1.095, 2.095, 24.483], [4.614, 6.216, 20.913], [6.809, 3.065, 15.294], [4.603, 0.902, 20.917], [6.351, 7.391, 22.511], [2.742, 6.452, 18.532], [1.039, 0.982, 20.895], [6.63, 9.338, 19.726], [4.007, 9.196, 17.589], [1.159, 3.494, 20.46], [4.603, 7.345, 24.463], [4.279, 4.998, 16.69], [6.306, 2.572, 20.474], [2.849, 10.113, 22.716], [1.339, 8.58, 20.26], [4.538, 3.398, 20.644], [4.6, 5.977, 22.991], [0.91, 10.253, 19.228], [1.184, 9.702, 17.298], [1.514, 4.52, 16.711], [3.173, 3.424, 16.568], [7.922, 3.645, 13.108], [7.638, 9.248, 17.227], [7.722, 4.592, 16.921], [7.928, 8.613, 15.504], [4.748, 2.345, 17.055], [10.062, 1.803, 15.633], [2.765, 1.578, 12.887], [9.871, 3.761, 18.677], [2.788, 10.237, 16.439], [4.3, 8.619, 20.26], [0.467, 6.55, 15.135], [9.622, 4.424, 14.853], [6.015, 6.753, 18.478], [2.206, 1.572, 16.256], [7.798, 4.693, 14.85], [6.58, 2.798, 17.151], [4.621, 9.078, 14.319], [6.307, 5.417, 13.778], [8.263, 6.742, 15.302], [6.538, 9.188, 14.34], [4.48, 0.134, 15.27], [7.973, 1.525, 17.202]]}, "structure_after_r2SCAN": {"cell_angstrom": [10.5, 10.5, 30.0], "elements": "O O Si O Si O Si O O O O Si O Si O O Si O O O O O O Si O O O O Si O O O Si Si Si O O Si O O Si O Si O O Si Si O O Si O Si Si O Si Si O O O O O O O O O O O Si O O Si Si Hf O O Hf O Hf Hf O O O O O O Hf O Hf O O O O O Hf Hf O Hf Hf O O Hf Hf O O Hf Hf Hf O O Hf O Hf O O O O O O Hf Hf O O O Hf O Hf O O O O O O O O O O O O Hf O O O Hf Hf O O Ta O O O Ta O Ba O O Ta O Ba O O O Ta Ta Ta O O O O O", "tags": "1110001100010010101011111100111101111010010011000101000010111001101101012222221122122222112122221221112112112121112222121212112111211111211211211111111111111111111111111", "positions_angstrom": [[7.141, 2.622, 10.645], [3.37, 5.452, 10.187], [0.626, 6.212, 11.087], [10.055, 2.446, 9.261], [4.059, 4.326, 6.311], [10.076, 6.903, 8.103], [3.326, 5.429, 11.802], [7.898, 0.936, 12.617], [9.13, 8.247, 6.224], [6.52, 6.773, 8.066], [8.006, 0.011, 6.156], [4.492, 9.265, 10.706], [5.602, 4.932, 6.245], [1.937, 6.441, 6.003], [1.142, 7.36, 10.068], [5.473, 0.71, 6.894], [6.13, 5.804, 12.293], [7.048, 4.171, 8.298], [7.233, 6.99, 12.316], [9.766, 10.467, 8.009], [9.114, 0.338, 10.424], [5.641, 8.231, 10.239], [3.263, 9.181, 9.598], [3.154, 0.345, 9.548], [4.845, 3.308, 9.61], [9.816, 6.721, 11.88], [3.003, 5.303, 5.465], [2.064, 6.485, 7.628], [9.132, 0.096, 12.0], [9.389, 8.719, 14.986], [2.1, 3.264, 9.52], [3.52, 3.897, 12.233], [3.913, 1.186, 6.738], [8.494, 7.625, 11.554], [6.394, 3.79, 9.802], [4.177, 9.026, 12.274], [1.825, 5.975, 12.205], [9.46, 9.825, 6.519], [6.334, 5.069, 10.84], [7.665, 1.368, 8.351], [1.809, 9.397, 6.26], [8.156, 7.72, 9.971], [6.841, 5.403, 7.242], [6.835, 9.361, 8.27], [8.818, 9.042, 12.218], [0.604, 3.315, 10.132], [6.793, 7.977, 9.125], [0.389, 10.054, 5.735], [3.007, 0.001, 6.028], [3.932, 2.54, 13.042], [3.948, 2.685, 6.019], [3.461, 4.095, 9.306], [1.074, 7.456, 8.464], [0.328, 6.162, 5.698], [9.141, 1.09, 9.025], [9.542, 6.713, 6.576], [3.631, 2.866, 14.576], [3.537, 4.511, 7.792], [4.588, 0.412, 10.407], [5.471, 2.165, 12.676], [0.205, 4.874, 10.284], [3.166, 1.264, 8.183], [1.465, 8.93, 7.823], [0.706, 2.706, 11.629], [4.55, 6.345, 12.348], [2.218, 7.992, 5.498], [0.162, 0.414, 12.572], [7.068, 2.314, 12.272], [8.254, 5.712, 6.463], [1.807, 0.67, 10.402], [6.946, 0.243, 7.4], [1.395, 1.255, 11.865], [9.893, 7.998, 23.879], [2.89, 1.501, 22.31], [8.138, 3.905, 24.306], [8.142, 0.091, 22.791], [9.888, 1.503, 22.307], [4.64, 0.091, 22.794], [4.486, 6.371, 17.116], [8.186, 0.468, 20.549], [2.89, 6.749, 22.294], [1.141, 9.143, 24.311], [9.536, 8.568, 19.219], [8.144, 9.147, 24.312], [9.892, 4.222, 22.491], [6.392, 8.0, 23.883], [6.39, 9.476, 22.502], [1.143, 5.336, 22.774], [8.256, 3.091, 20.404], [2.888, 0.051, 18.694], [4.638, 9.146, 24.316], [2.597, 8.537, 14.893], [9.896, 6.749, 22.291], [2.892, 2.754, 23.892], [6.391, 2.758, 23.887], [8.139, 1.461, 24.263], [2.966, 1.723, 20.146], [9.89, 2.755, 23.889], [9.893, 9.476, 22.495], [4.841, 7.13, 15.296], [4.84, 9.666, 19.049], [8.326, 4.374, 18.754], [4.643, 1.459, 24.267], [2.838, 2.888, 18.437], [6.189, 6.894, 20.138], [1.141, 0.09, 22.789], [9.916, 1.824, 20.192], [10.008, 0.516, 18.592], [1.141, 6.7, 24.25], [10.065, 6.868, 20.097], [1.142, 3.899, 24.307], [1.248, 4.203, 18.658], [6.251, 0.653, 18.69], [6.554, 3.26, 18.642], [6.391, 4.222, 22.486], [8.144, 6.707, 24.245], [6.386, 1.502, 22.307], [2.893, 4.219, 22.493], [2.932, 6.627, 20.206], [8.142, 5.34, 22.772], [10.052, 5.696, 18.482], [4.643, 3.903, 24.308], [8.109, 5.91, 20.344], [2.891, 7.998, 23.882], [1.172, 5.481, 20.557], [8.096, -0.503, 18.599], [1.137, 1.456, 24.264], [4.65, 5.606, 20.691], [6.882, 2.627, 15.107], [4.587, 0.271, 20.7], [6.393, 6.752, 22.293], [2.776, 5.943, 18.306], [1.101, 0.353, 20.674], [6.694, 8.754, 19.581], [4.074, 8.624, 17.422], [1.201, 2.876, 20.294], [4.645, 6.706, 24.245], [4.36, 4.503, 16.556], [6.363, 1.983, 20.271], [2.891, 9.474, 22.498], [1.363, 7.981, 20.083], [4.597, 2.773, 20.491], [4.642, 5.338, 22.772], [0.935, 9.63, 19.02], [1.218, 9.045, 17.105], [1.529, 3.913, 16.593], [3.259, 2.951, 16.442], [7.957, 3.463, 12.944], [7.439, 8.808, 17.05], [7.838, 4.016, 16.782], [7.724, 8.168, 15.336], [4.796, 1.814, 16.886], [10.214, 1.905, 15.872], [2.783, 1.405, 12.684], [9.947, 3.163, 18.48], [2.82, 9.777, 16.369], [4.358, 8.02, 20.071], [0.384, 6.553, 15.203], [9.645, 4.262, 14.718], [6.063, 6.224, 18.266], [2.238, 1.093, 16.181], [7.811, 4.342, 14.721], [6.631, 2.266, 16.944], [4.533, 8.65, 14.153], [6.265, 5.082, 13.705], [8.029, 6.312, 15.314], [6.445, 8.881, 14.112], [4.416, -0.321, 15.169], [8.022, 1.014, 17.04]]}, "run_times": ["melt and quench of 2 cells with the learned potential PET-MAD, 64 runs (169 atoms): 2,035 to 5,130 s each on 4 vCPUs (AMD EPYC, Intel Xeon).", "r²SCAN relaxation, 128 runs (169 atoms): 124 to 1,449 s each on 16 vCPUs (AMD EPYC, Intel Xeon).", "HSE06 single point, 4 runs (169 atoms): 440 to 736 s each on 16 vCPUs (AMD EPYC, Intel Xeon)."]}